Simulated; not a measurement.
{"property": "core-level binding energies and their shifts (XPS)", "surface": "amorphous HfO₂ with 6.7 F per nm²", "species": "AlEt3 (triethylaluminium), adsorbed whole. Its Al is bonded to 1 O of the surface; 1 of its C is bonded to 1 Hf of the surface.", "structure_from": "r²SCAN+rVV10 in our DFT code relaxed it, after a search with a learned potential. It's the lowest structure found in which the adsorbate stays whole, and its reactions, which may lead lower, weren't searched for. In that functional it lies at -1.97 eV from the clean slab and the free adsorbate.", "series": ["Core levels after adsorption of compounds of Al on amorphous HfO₂ with 6.7 F per nm², changing the ligands"], "slab": "The slab was cut from a glass that the learned potential PET-MAD-S 1.6 quenched from the melt, and that r²SCAN+rVV10 relaxed to zero stress. Its lower part is held, and carries three split water molecules. That potential placed the water, and annealed the slab, and r²SCAN+rVV10 then chose among several forms. The top's F atoms took the places of the hydroxyls from four split water molecules. Here its cell has 55 O, 28 Hf, 8 F, 21 H, Al and 6 C in all, on 1.19 nm², which makes 0.84 of the added species per nm². This is one patch of 1.2 nm² of one glass, whose sites differ from each other and from other patches'. The clean face is metastable, as a rearranged form of a slab of 97 atoms lies about 0.3 eV lower in r²SCAN+rVV10.", "definition": "A binding energy is the energy that takes one electron out of that atom's core shell, with the other electrons relaxed and the nuclei held, as in the main line of an X-ray photoelectron spectrum (XPS). It counts from the clean face's vacuum level, with the substrate's own lines held where they are on the clean face, as spectra are aligned in practice. A measured spectrum counts from the sample's Fermi level, and so lies several eV lower, so it's the distances between the lines here, the substrate's included, that compare with one. A shift is this line less the other, so that a positive one is a higher binding energy. Its initial-state part is the change in the depth of the shell's Kohn–Sham level without a hole, and its final-state part is the rest, which is negative where the hole is better screened. Satellites, multiplets and vibrations are left out.", "method": "Plane-wave PAW DFT in VASP 6.6.1, in r²SCAN, HSE06 and PBEsol, all on that one structure, with a cutoff of 450 eV, real-space projectors, Gaussian smearing of 0.05 eV, the Γ point, and the Coulomb kernel cut off across the vacuum. The PAW files are O, Hf_sv_GW, F, H, Al_GW and C. Each energy is the difference of two self-consistent total energies, with and without the hole (ΔSCF). The hole is spherical and has no spin, and the rest of the core is frozen. The runs have no spin. The electron leaves the slab. Our own classical correction turns the thin slab, with a hole in every cell, into a thick solid with one hole. It treats the hole as a charge in a layered dielectric (after Komsa and Pasquarello, Phys. Rev. Lett. 110, 095505, 2013), whose permittivity is the slab's own answer to a field in r²SCAN. With a hole the bands' fillings are held, with few or no empty bands, so VASP's warnings of too few bands and of their order are expected. The energy is minimised until a step gains under 3 meV, or for at most 16 steps (twice, if those still gain over 30), in PBEsol from the ground state's orbitals, and then in each other functional from the last one's. That aims at the state which grows out of the ground state, though where the hole pulls an empty level down, electrons can drift into it. Charges are Bader's, from critic2, and count the hole's own. They're only a rough guide to a shift, since a hole makes its atom's basin swell, and the border between two atoms of one element moves easily. So a species' gain of Bader electrons overstates what the hole draws from the slab, most of all where its atom is bonded to the surface. A bond here is a distance within about 0.4 Å of the sum of two covalent radii.", "scale": "The calculation gives only differences, so each functional is made to match one measured line of each element, which no shift depends on: Al 2p3/2 at 72.7 eV from the Fermi level in aluminium (as given by Preobrajenski et al., 2021), with HSE06 made to match r²SCAN on AlCl3 gas instead; C 1s at 290.84 eV in CH4 gas (as given by Wang and Chong, 2025); Hf 4f7/2 at 14.2 eV from the Fermi level in hafnium (as given by the X-Ray Data Booklet), with HSE06 made to match r²SCAN on HfCl4 gas instead; O 1s at 539.9 eV in H2O gas (as given by Ozaki et al., 2016). ", "known_errors": "Our lab check was on OH, water and small molecules on oxides, half of them on TiO₂. r²SCAN missed 14 measured shifts between two lines of one element in one sample by 0.30 eV on average, or 11% of their mean size (HSE06 by 0.31 eV and PBEsol by 0.29 eV), and by 1.1 at most, and had the right sign in 14 of the 14 of 0.2 eV or more. It missed 4 distances between lines of unlike elements by 0.34 eV on average, or 0.16% (HSE06 by 0.26 eV and PBEsol by 0.53 eV), and by 0.5 at most. That met our own marks. It had no case like this one, with such a species on this sort of substrate, so these values' errors may be larger. A transition metal's own line in a compound is less sure: r²SCAN missed 6 measured shifts of Ti, Cr, Fe and Co between gases by 0.45 eV on average, or 18% (HSE06 by 0.30 eV). The scale of Al and Hf is set in a metallic crystal, and carries over to other materials less well. On such scales r²SCAN's binding energies of gases were off from measurements by -0.1 to +0.1 eV for Sn, -1.2 to -0.3 eV for Ti, -1.1 to -0.3 eV for Cr, +0.3 to +0.4 eV for Fe and +0.2 to +0.9 eV for Co (at most 0.3%), and no other element was tested. A distance between such a line and another element's has that error too, and shifts between like compounds should be surer. On the molecules by which we chose the PAW files, r²SCAN's shifts differed on average from those of all-electron PySCF, whose whole core relaxes, by 0.15 eV for Al (6%; 6 molecules; 0.09 eV in the final-state part alone), 0.05 eV for C (1%; 10 molecules; 0.03 eV in the final-state part alone), 0.04 eV for Hf (2%; 3 molecules; 0.25 eV in the final-state part alone) and 0.03 eV for O (2%; 8 molecules; 0.05 eV in the final-state part alone). In tests on a few insulators and semiconductors, a line moved by 0.03 eV on average and 0.16 at most with the holes twice as far apart, at the same coverage (21 holes, in PBEsol); by 0.03 eV on average and 0.10 at most with a thicker slab (9 holes, in PBEsol); by 0.01 eV on average and 0.08 at most with a finer k-mesh (15 holes, in PBEsol); by 0.03 eV on average and 0.13 at most with a cutoff of 600 eV and exact projectors (9 holes, in r²SCAN). Between our thin slabs of one compound, the distance of the substrate's own lines from each other varies by up to about 0.4 eV (0.7 in SrTiO₃). No shift of a surface species from a free molecule was checked against measurements, and such a one also has the error of the face's vacuum level. The lines are for this coverage, and include the field of the species in the other cells. In three PBEsol tests outside metals, a quarter of the coverage moved a line by 0.14 to 0.37 eV, or 14 to 27% of the species' change to the vacuum level. A line also depends on its structure: bonds 0.02 Å shorter moved one molecule's Hf 4f by 0.22 eV.", "substrate": {"about": "Its own lines are of a hole on one atom near the clean slab's middle, which is only 7 Å under its outermost atoms, moved by their initial-state shifts to the mean of that element's atoms there.", "binding_energy_eV": {"Hf 4f7/2": {"r²SCAN": 21.88, "HSE06": 21.89, "PBEsol": 21.55}, "O 1s": {"r²SCAN": 535.63, "HSE06": 535.63, "PBEsol": 535.78}}, "standard_deviation_of_those_atoms'_levels_in_r²SCAN_eV": {"Hf": 0.26, "O": 0.31}, "electronic_permittivity_in_the_slab's_middle_in_r²SCAN": 4.3, "change_of_the_vacuum_level_from_the_clean_face's_in_r²SCAN_eV": -0.06}, "lines": [{"line": "Al 2p3/2", "atom": "Al1", "which_is": "Al in AlEt3, bonded to 3 C, and to O of the surface", "atoms_like_it_with_itself": 1, "bond_lengths_ang": {"C": [1.96, 2.01, 2.05], "surface O": [1.89]}, "height_over_the_clean_face's_outermost_heavy_atom_ang": -1.2, "binding_energy_eV": {"r²SCAN": 78.09, "HSE06": 78.05, "PBEsol": 78.0}, "shifts": [{"from": "free AlEt3's Al bonded to 3 C", "eV": {"r²SCAN": -0.81, "HSE06": -0.82, "PBEsol": -0.88}, "initial-state_part_in_r²SCAN_eV": 0.56, "final-state_part_in_r²SCAN_eV": -1.37}], "in_r²SCAN": {"bader_charge_without_and_with_the_hole_e": [2.29, 2.32], "species'_gain_of_bader_electrons_with_the_hole": 0.22, "correction_for_the_hole's_images_already_included_eV": 2.72}}, {"line": "C 1s", "atom": "C2", "which_is": "C in AlEt3, bonded to 2 H, C and Al, and to Hf of the surface", "atoms_like_it_with_itself": 1, "bond_lengths_ang": {"H": [1.1, 1.1], "C": [1.54], "Al": [2.05], "surface Hf": [2.68]}, "height_over_the_clean_face's_outermost_heavy_atom_ang": -1.2, "binding_energy_eV": {"r²SCAN": 289.19, "HSE06": 289.26, "PBEsol": 289.26}, "shifts": [{"from": "free AlEt3's C bonded to 2 H, C and Al", "eV": {"r²SCAN": -0.18, "HSE06": -0.14, "PBEsol": -0.22}, "initial-state_part_in_r²SCAN_eV": 1.18, "final-state_part_in_r²SCAN_eV": -1.36}], "in_r²SCAN": {"bader_charge_without_and_with_the_hole_e": [-0.66, -1.33], "species'_gain_of_bader_electrons_with_the_hole": 0.16, "correction_for_the_hole's_images_already_included_eV": 2.69}}, {"line": "C 1s", "atom": "C3", "which_is": "C in AlEt3, bonded to 2 H, C and Al", "atoms_like_it_with_itself": 1, "bond_lengths_ang": {"H": [1.1, 1.1], "C": [1.54], "Al": [1.96]}, "height_over_the_clean_face's_outermost_heavy_atom_ang": -0.1, "binding_energy_eV": {"r²SCAN": 288.47, "HSE06": 288.51, "PBEsol": 288.6}, "shifts": [{"from": "free AlEt3's C bonded to 2 H, C and Al", "eV": {"r²SCAN": -0.89, "HSE06": -0.88, "PBEsol": -0.88}, "initial-state_part_in_r²SCAN_eV": 0.18, "final-state_part_in_r²SCAN_eV": -1.07}], "in_r²SCAN": {"bader_charge_without_and_with_the_hole_e": [-0.68, -1.32], "species'_gain_of_bader_electrons_with_the_hole": 0.12, "correction_for_the_hole's_images_already_included_eV": 2.86}}, {"line": "C 1s", "atom": "C4", "which_is": "C in AlEt3, bonded to 2 H, C and Al", "atoms_like_it_with_itself": 1, "bond_lengths_ang": {"H": [1.1, 1.1], "C": [1.54], "Al": [2.01]}, "height_over_the_clean_face's_outermost_heavy_atom_ang": -0.8, "binding_energy_eV": {"r²SCAN": 288.85, "HSE06": 288.9, "PBEsol": 288.94}, "shifts": [{"from": "free AlEt3's C bonded to 2 H, C and Al", "eV": {"r²SCAN": -0.51, "HSE06": -0.49, "PBEsol": -0.54}, "initial-state_part_in_r²SCAN_eV": 0.82, "final-state_part_in_r²SCAN_eV": -1.33}], "in_r²SCAN": {"bader_charge_without_and_with_the_hole_e": [-0.67, -1.31], "species'_gain_of_bader_electrons_with_the_hole": 0.14, "correction_for_the_hole's_images_already_included_eV": 2.77}}, {"line": "C 1s", "atom": "C5", "which_is": "C in AlEt3, bonded to 3 H and C", "atoms_like_it_with_itself": 1, "bond_lengths_ang": {"H": [1.09, 1.09, 1.09], "C": [1.54]}, "height_over_the_clean_face's_outermost_heavy_atom_ang": 0.5, "binding_energy_eV": {"r²SCAN": 289.38, "HSE06": 289.4, "PBEsol": 289.42}, "shifts": [{"from": "free AlEt3's C bonded to 3 H and C", "eV": {"r²SCAN": -0.96, "HSE06": -0.95, "PBEsol": -0.95}, "initial-state_part_in_r²SCAN_eV": 0.04, "final-state_part_in_r²SCAN_eV": -1.0}], "in_r²SCAN": {"bader_charge_without_and_with_the_hole_e": [0.05, -1.07], "species'_gain_of_bader_electrons_with_the_hole": 0.1, "correction_for_the_hole's_images_already_included_eV": 2.97}}, {"line": "C 1s", "atom": "C6", "which_is": "C in AlEt3, bonded to 3 H and C", "atoms_like_it_with_itself": 2, "bond_lengths_ang": {"H": [1.09, 1.09, 1.09], "C": [1.54]}, "height_over_the_clean_face's_outermost_heavy_atom_ang": 0.6, "binding_energy_eV": {"r²SCAN": 289.86, "HSE06": 289.88, "PBEsol": 289.87}, "shifts": [{"from": "free AlEt3's C bonded to 3 H and C", "eV": {"r²SCAN": -0.48, "HSE06": -0.47, "PBEsol": -0.49}, "initial-state_part_in_r²SCAN_eV": 0.57, "final-state_part_in_r²SCAN_eV": -1.05}], "in_r²SCAN": {"bader_charge_without_and_with_the_hole_e": [0.01, -1.09], "species'_gain_of_bader_electrons_with_the_hole": 0.12, "range_of_the_like_atoms'_initial-state_shifts_from_this_one_eV": [0.0, 0.47], "correction_for_the_hole's_images_already_included_eV": 2.99}}, {"line": "Hf 4f7/2", "atom": "Hf7", "which_is": "surface Hf bonded to 5 O and F, and to C of the species", "atoms_like_it_with_itself": 1, "bond_lengths_ang": {"O": [2.0, 2.02, 2.11, 2.28, 2.63], "F": [2.12], "species C": [2.68]}, "height_over_the_clean_face's_outermost_heavy_atom_ang": -3.3, "binding_energy_eV": {"r²SCAN": 22.61, "HSE06": 22.68, "PBEsol": 22.18}, "shifts": [{"from": "the substrate's own line", "eV": {"r²SCAN": 0.72, "HSE06": 0.79, "PBEsol": 0.63}, "initial-state_part_in_r²SCAN_eV": 0.85, "final-state_part_in_r²SCAN_eV": -0.13}], "in_r²SCAN": {"bader_charge_without_and_with_the_hole_e": [2.6, 2.66], "correction_for_the_hole's_images_already_included_eV": 2.51}}, {"line": "O 1s", "atom": "O8", "which_is": "surface O bonded to 3 Hf, and to Al of the species", "atoms_like_it_with_itself": 1, "bond_lengths_ang": {"Hf": [2.18, 2.19, 2.28], "species Al": [1.89]}, "height_over_the_clean_face's_outermost_heavy_atom_ang": -3.1, "binding_energy_eV": {"r²SCAN": 536.49, "HSE06": 536.5, "PBEsol": 536.56}, "shifts": [{"from": "the substrate's own line", "eV": {"r²SCAN": 0.86, "HSE06": 0.88, "PBEsol": 0.78}, "initial-state_part_in_r²SCAN_eV": 0.72, "final-state_part_in_r²SCAN_eV": 0.14}], "in_r²SCAN": {"bader_charge_without_and_with_the_hole_e": [-1.47, -0.89], "correction_for_the_hole's_images_already_included_eV": 2.5}}], "agreement_of_the_functionals": {"shifts_whose_sign_they_agree_on": 8, "shifts_whose_sign_they_disagree_on": 0, "their_mean_span": "0.06 eV, or 10% of the shifts' mean size"}, "clean_face's_top_atoms'_binding_energies_in_r²SCAN_eV": ["Hf bonded to 5 O and F, 3.2 Å deep: 22.53", "O bonded to 3 Hf, 2.7 Å deep: 535.73", "Hf bonded to 6 O and F, 3.5 Å deep: 22.35", "Hf bonded to 5 F and O, 1.8 Å deep: 23.44", "Hf bonded to 3 O and 4 F, 2.7 Å deep: 22.87", "Hf bonded to 4 O and 2 F, 3.4 Å deep: 22.77"], "structure": {"about": "In Å, with z along the outward normal. The atoms with lines are numbered, and the rest of the species and the slab's nearest atoms follow.", "cell_ang": [[11.045, 0.0, 0.0], [-0.301, 10.819, 0.0], [0.0, 0.0, 24.0]], "atoms": ["Al1 0.00 0.00 0.00", "C2 -1.01 1.78 0.08", "C3 1.61 0.08 1.10", "C4 -1.33 -1.45 0.42", "C5 2.08 -1.25 1.72", "C6 -1.82 -1.22 1.86", "Hf7 -1.99 0.45 -2.03", "O8 0.19 -0.20 -1.87", "H 2.95 -1.11 2.37", "H 1.30 -1.72 2.32", "H 2.37 -1.96 0.94", "H 2.43 0.53 0.53", "H 1.41 0.80 1.91", "H -2.53 -0.38 1.90", "H -2.33 -2.09 2.28", "H -1.00 -0.97 2.54", "H -0.75 -2.38 0.37", "H -2.21 -1.63 -0.21", "C 0.00 2.94 -0.01", "H 0.92 2.73 0.54", "H 0.27 3.10 -1.06", "H -0.41 3.88 0.37", "H -1.95 2.16 -0.36", "H -1.32 1.65 1.13", "O -2.73 -0.27 -3.73", "O -0.92 1.85 -3.01", "O -3.33 2.04 -2.39", "F -3.60 0.35 -0.65", "Hf 0.72 -2.16 -2.63", "Hf 1.02 1.16 -3.38", "O 1.29 3.24 -3.18", "O -1.45 -2.08 -2.51", "O 2.59 -2.12 -1.52", "F 4.63 0.10 -0.74", "O 2.02 -0.82 -3.64", "Hf 0.90 -5.60 -2.78", "O 0.10 -3.93 -1.74", "O 2.50 -5.71 -1.55", "O -1.09 -5.98 -2.64", "F -3.89 -3.57 -1.56", "F 6.83 -7.21 -0.56", "F 4.48 -8.10 -0.50", "O 2.85 1.28 -2.35", "Hf -1.90 -4.11 -2.13", "F -2.62 -5.21 -0.49", "Hf 3.55 -7.42 -2.26", "F -6.22 -3.65 -0.32", "O 0.20 0.28 -5.07"]}, "run_times": ["the ground state of a slab in VASP, in PBEsol and then r²SCAN and then HSE06, with its answer to a field (119 atoms): 2,594 s on 16 vCPUs (AMD EPYC).", "a core hole of a slab in VASP, in PBEsol and then r²SCAN and then HSE06, 8 runs (119 atoms): 1,067 to 1,925 s each on 16 vCPUs (AMD EPYC, Intel Xeon)."]}